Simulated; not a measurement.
{"formula": "La3PdZn3", "space_group": "Imm2", "property": "orbital make-up of the electronic states", "method": {"name": "r²SCAN, with Löwdin's projections of the states", "program": "our DFT code", "known_error": "In our tests on 61 crystals, our DFT code and VASP agreed within 0.05 eV on a centre and 1 point on a share nine times in ten, but another choice of orbitals often changes a share by 10 to 60% of itself, and typically moves a centre by 0.1 eV, or by 0.3 for an early metal's d and 0.7 for a metal's p."}, "notes": ["Our DFT code projects the states on free atoms' orbitals, made orthogonal by Löwdin's method, and our own script averages over energy, so counts and shares are approximate."], "caution": "The crystal's structure or ground state is in some doubt; see the notes after the results.", "values": {"filled_shells": null, "shares_at_the_fermi_level_percent": null}, "structure": {"cell": {"a": 3.891, "b": 4.547, "c": 19.943}, "sites": [["La", "2a", 0, 0, 0], ["La", "2a", 0, 0, 0.372], ["La", "2b", 0, 0.5, 0.1781], ["Pd", "2b", 0, 0.5, 0.6168], ["Zn", "2a", 0, 0, 0.5462], ["Zn", "2a", 0, 0, 0.817], ["Zn", "2b", 0, 0.5, 0.7483]], "relaxed_in": "r²SCAN", "starting_structure": "a calculated one from the Alexandria database"}, "ground_state": {"method": "r²SCAN", "program": "our DFT code", "energy_above_hull_meV_per_atom": 37, "magnetic_order": "ferromagnetic", "kind_of_order_is_decided_in_this_method": false}, "notes_on_the_results": {"notes": ["A run for this analysis departs from the ground state's: a moment differs by 0.20 μB. So one of the two isn't converged, or they are in different states. For that reason its figures, which follow, don't count as the crystal's values. Filled states per atom, of the shells that this analysis covers, with their centre, and in brackets their mean energies around the 10% and the 90% mark: La 5d, 2.5 electrons at −1.64 eV (−4.66 to −0.21); La 4f, 0.1 electrons at −1.34 eV (−4.42 to −0.12); Pd 4d, 9.3 electrons at −3.32 eV (−4.17 to −2.59); Zn 3d, 9.9 electrons at −7.32 eV (−7.53 to −7.04). Energies are from the Fermi level, and states are counted down to −12 eV, or −17 for La 5d and Zn 3d. A shell may have gaps between its marks, and a little weight in a distant band can pull either one far out. The d shell of La is wide enough to take in part of its neighbours' states, so its count can be too high. The f shell of La is empty in the free atom, so what is counted in it is mixed in from other states, and depends much on the projection.", "A run for this analysis departs from the ground state's: a moment differs by 0.20 μB. So one of the two isn't converged, or they are in different states. For that reason its figures, which follow, don't count as the crystal's values. States at the Fermi level, per eV and per atom of each element: La 5d 1.439, La 4f 0.167, Pd 4d 0.161 and Zn 3d 0.012. So the states there are 64% La 5d, 7% La 4f, 2% Pd 4d, 1% Zn 3d and 26% in other orbitals. The d shell of La is wide enough to take in part of its neighbours' states, so its share can be too high. The f shell of La is empty in the free atom, so its share depends much on the projection. All the states, of both spins, per eV and atom: 0.967 at the Fermi level. Below it they average 0.745 over 0.3 eV and 0.652 over 1.5 eV, and above it 1.027 and 0.990. Within 1.5 eV of the Fermi level, and averaged over about 0.1 eV, that density is highest (1.23) at +0.60 eV. It is lowest (0.34) at −1.45 eV.", "The remaining notes are on the crystal's structure and ground state.", "The magnetic order is undecided, since a rougher run with opposed spins, which are slight within the atomic spheres, ended near or below parallel spins and wasn't followed up. DFT often gives a metal weak moments that the real one lacks, so this one's may not be real."]}, "run_times": {"this_property": ["Our DFT code, r²SCAN single point with density of states, 4 runs (7 atoms, 17×17×17 k-mesh for the density of states, spin-polarised): from 3.9 min (9×9×9 k-mesh) to 8.9 min (14×14×14 k-mesh) on 16 vCPUs (AMD EPYC), summing to 22 min."]}}